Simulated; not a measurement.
{"formula": "Ba4IrO6", "space_group": "R-3c", "property": "magnetic ground state among collinear orders", "method": {"name": "r²SCAN", "program": "The DFT code, and the DFT code for spin–orbit coupling, in r²SCAN's locally collinear form", "known_error": "On insulators without a U in our tests, it told rightly whether a magnet has a net moment or is an antiferromagnet in 124 of 135, missed measured ordered moments by 0.4 μB on average, and gave an order to 9 of 22 that really have none."}, "notes": ["The moments are spins alone, and a site's is that within a sphere whose radius is about 0.4 of its atom's shortest bond. That holds only a third to three quarters of a 4d or 5d ion's spin.", "The values with spin–orbit coupling rest on a further run, with no atom moved and the spins started along c. All the others leave it out.", "The ground state's two gaps alone don't show whether spin–orbit coupling has inverted the bands.", "The magnetic orders were compared without spin–orbit coupling, which is strong on Ir, and can change which is lowest."], "caution": "Some of these results are doubtful; see the notes after them.", "values": {"magnetic_order": "antiferromagnetic", "kind_of_order_is_decided_in_this_method": true, "net_moment_μB_per_formula_unit": 0.0, "site_moments_μB": {"Ir": [0.46, -0.46], "O": [0.07, -0.07, 0.0]}, "with_spin_orbit": {"sizes_of_spin_moments_μB": {"Ir": 0.15}}, "without_it_on_the_same_k_points": {"sizes_of_spin_moments_μB": {"Ir": 0.47}}, "list_of_orders": [{"order": "the ground state's order (spins opposed in none of the Ir–Ir pairs at 6.27 Å and all at 6.32 Å)", "energy_meV_per_magnetic_atom": -2.5}, {"order": "spins opposed in half of the Ir–Ir pairs at 6.27 Å and half at 6.32 Å", "energy_meV_per_magnetic_atom": -0.1}, {"order": "parallel spins", "energy_meV_per_magnetic_atom": 0}, {"order": "spins opposed in all of the Ir–Ir pairs at 6.27 Å and all at 6.32 Å", "energy_meV_per_magnetic_atom": 1.0}]}, "structure": {"cell": {"a": 10.257, "c": 12.625}, "sites": [["Ba", "6a", 0, 0, 0.25], ["Ba", "18e", 0.3674, 0, 0.25], ["Ir", "6b", 0, 0, 0], ["O", "36f", 0.0219, 0.1764, 0.4065]], "relaxed_in": "r²SCAN", "starting_structure": "a calculated one from the Materials Project"}, "ground_state": {"method": "r²SCAN", "program": "The DFT code, and the DFT code for spin–orbit coupling, in r²SCAN's locally collinear form", "energy_above_hull_meV_per_atom": 0}, "notes_on_the_results": {"notes": ["By their coarse meshes of k-points, the list's energies can be several meV off.", "The runs in the list of orders may have filled the orbitals otherwise than the ground state, in which case their energies don't measure only the coupling of its spins.", "Spins are opposed in 1/3 of the Ir–Ir pairs at 6.28 Å and in all at 6.31 Å. The spins form alternating (012) layers, 5.1 Å apart.", "This is the lowest state found from 16 collinear starts. The list's distances and energies, per Ir, are from rougher runs with fewer k-points, on one structure close to the final one. With the two compared states relaxed and with the full k-points, this state lies 2.5 meV per Ir below parallel spins. The list leaves out further states, from +2.5 up.", "Parallel spins gain 53 meV per Ir on leaving the crystal's symmetry, under which the electrons share a degenerate level's orbitals equally. That comes from filling some of those orbitals rather than others, together with the distortion, and mostly from the filling if the atoms hardly move. The comparison of the orders allows for it.", "A distortion to a lower symmetry strains the crystal by up to 0.7% and shifts atoms by up to 0.04 Å, which is averaged out in the structure that is given. Before that averaging, Ir has 6 O (2 at 2.05, 2 at 2.06 and 2 at 2.12 Å).", "Without a U, the gap in r²SCAN of a compound with moments on an open d shell can be several times too narrow.", "The two runs' gaps are 0.44 eV with the coupling and 0.37 eV without it. The gap with the coupling is given as it stands, so its difference from the ground state's own gap includes the change of PAW data. With the coupling, single spins ended up to 78° from their starting order and axis, so its changes include that.", "With spin–orbit coupling, Ir's spin density can point many ways within each atom, and r²SCAN has no unique form for that. The run with it takes the locally collinear form, which follows the spin's direction at each point. The gap and Ir's spin can depend strongly on that choice, and on the code. The projected form, which is the DFT code's default and takes only the spin along one axis, tends to give narrower gaps, and the multicollinear form wider ones. None is known to be the most accurate.", "The integral of the spin density's size, whatever its direction, is 1.05 μB per formula unit with the coupling and 1.08 without it."]}}